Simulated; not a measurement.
{"formula": "Ba6PoO8", "space_group": "Fm-3m", "property": "electric field gradients and quadrupole couplings", "method": {"name": "r²SCAN", "program": "dft", "known_error": "In our tests on 74 crystals, 83 quadrupole couplings of various elements lay typically 10% from the measured ones, and within 25% four times in five, though small ones can be far off."}, "notes": ["The gradients are for atoms at rest. Vzz is the tensor's principal value of largest size. A coupling is the size of eQVzz/h, for the isotope's tabulated quadrupole moment Q (Stone, IAEA, INDC(NDS)-0833, 2021). A site's number counts its element's sites in the structure's order.", "Spin–orbit coupling is left out, which can move the gradients at and beside Po. In our tests it moved some heavy elements' by next to nothing, and Bi's in Bi₂Se₃ by over half.", "The remaining notes are on the crystal's structure and ground state.", "Nearly all the compounds of Po from which the hull is built are copies of like elements' compounds, so a missing competing phase is likelier than usual."], "caution": "The crystal's structure or ground state is in some doubt; see the notes after the results.", "values": {"sites": {"Ba": {"Vzz_1e21_V_per_m2": 15.7, "asymmetry": 0.7, "isotope": "137Ba", "quadrupole_coupling_size_MHz": 89.4, "highest_NQR_line_MHz": 48.2}, "Po": {"Vzz_1e21_V_per_m2": 0.0}, "O1": {"Vzz_1e21_V_per_m2": 0.0}, "O2": {"Vzz_1e21_V_per_m2": 6.24, "asymmetry": 0.0, "Vzz_axis": "along ⟨100⟩ (towards a neighbouring Po)", "isotope": "17O", "quadrupole_coupling_size_MHz": 3.86, "highest_NQR_line_MHz": 1.16}}}, "structure": {"cell": {"a": 10.892}, "sites": [["Ba", "24d", 0, 0.25, 0.25], ["Po", "4a", 0, 0, 0], ["O", "8c", 0.25, 0.25, 0.25], ["O", "24e", 0.2111, 0, 0]], "relaxed_in": "r²SCAN", "starting_structure": "a guess, made by putting other elements into another crystal's structure, with its cell estimated from like compounds, by learned potentials and a fit to DFT's volumes"}, "ground_state": {"method": "r²SCAN", "program": "dft", "energy_above_hull_meV_per_atom": 7, "magnetic_order": "none"}, "notes_on_the_results": {"notes": ["By Löwdin's projections, O2's p orbital along the axis of Vzz holds 1.57 electrons, and the two across it 1.72 each on average. These counts move charge from anions to cations, so they compare only between sites with like neighbours, and to about 0.03 electron. In our tests an imbalance of under 0.2 electron followed the gradient poorly.", "The remaining notes are on the crystal's structure and ground state.", "Spin–orbit coupling narrows the gap in r²SCAN little, if at all. In our tests on such compounds of Pb, Bi or Po, that gap was typically 20 to 30% narrower than HSE06's, which may itself be too wide."]}, "run_times": {"this_property": ["r²SCAN single point with electric field gradients (15 atoms, 5×5×5 k-mesh): 14 s on 4 vCPUs (Intel Xeon).", "r²SCAN single point (15 atoms, 5×5×5 k-mesh): 25 s on 4 vCPUs (Intel Xeon).", "Together these used 2.6 vCPU-minutes."]}}